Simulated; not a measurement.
{"subject": "Segregation of Mo in place of Si to the coincidence interface of tetragonal MoSi2(110) with TiN(001)", "series": ["Guests in place of Si at the coincidence interface of tetragonal MoSi2(110) with TiN(001), in which the guest changes", "Mo in place of Si at the interfaces of MoSi2 (C11b), in which the other material or the faces that meet changes"], "method": "Plane-wave PAW r²SCAN, at a cutoff of 510 eV, with no spin–orbit coupling, zero-point energy or entropy. The periodic cell has 204 sites and one guest for every 1.06 nm² of the interface, 9.0 Å from its images. Its size is fixed, and its second interface, whose atoms are held, is 13.7 Å away across the MoSi2. The learned potential PET-MAD proposed forms at the interface from 59 starts. r²SCAN relaxed 6 of those forms, mostly the likeliest to be lowest. The perfect crystal, in a cell of 81 sites, was searched likewise. A guest beside a vacancy wasn't tried, and a large one may lie lower there. Nor was it tried on the sites of the TiN or inside that, where it may lie lower. Relaxations ran to 0.015 eV/Å, looser than the program's default, on 4 k-points with a Gaussian smearing of 0.25 eV. Each energy is a single point on 22 k-points, at a smearing of 0.15 eV, with a search for lower electronic states, extrapolated to no smearing. In those the program solves a few k-points and interpolates to the rest, which isn't its default, and the search's trials take a coarser mesh. The other cells' meshes are about as dense. The other methods are such single points on r²SCAN's lowest structures, scaled to their own volume of MoSi2: PBEsol (480 eV, lengths × 0.9978) and RPBE (480 eV, lengths × 1.0101). Neighbours are an element's atoms up to 1.25 times as far as its nearest. A segregation energy is a form's energy less that of the guest's lowest form in the perfect crystal, so a negative one means that the interface binds it. The perfect crystal's lowest form was also relaxed in r²SCAN in a cell of 432 sites. That changes its lowest energy by -0.07 eV in r²SCAN, -0.08 eV in PBEsol and -0.06 eV in RPBE, and the segregation energies count from there. Whether the guest would dissolve or precipitate isn't tested.", "known_errors": "In our tests on 6 cases at interfaces, twice the area moved the lowest segregation energy by 0.04 eV on average (8% of the mean size, and at most 0.11 eV), and the change in the work of separation by 0.07 eV on average (8% of the mean size, and at most 0.18 eV). Harder searches on other potentials found a form over 0.05 eV lower, in the bulk or at the interface, in none of 20 random cases, and on the faces in 4 of 20. None of those tests had a compound wire or SiO2. In MoSi2 and WSi2 a defect's energy can converge slowly with the cell's size. So a weak binding's sign may differ at a lower coverage. ", "lab_check": "Too few measurements could be compared to pass or fail our segregation energies at interfaces. Against the only one, a loosely measured enthalpy at Al's interface with Al₂O₃, r²SCAN bound the guest too weakly, by 57% of the measured size.", "clean_interface": {"method": "r²SCAN", "surface_cells_of_wire_and_partner": [6, 12], "angle_between_their_shortest_lattice_vectors_deg": 1.7, "wire_strain_percent": 0, "partner_principal_strains_percent": [2.7, -3.8], "wire_thickness_A": 13.7, "partner_thickness_A": 9.2, "wire_atoms_in_a_full_layer": 18, "wire_atoms_added_at_the_interface": 0, "wires_outer_layers": [{"atoms": 18, "spacing_from_the_partners_first_layer_A": 2.57}], "pairs_across_the_interface": {"Mo-N": {"shortest_A": 2.45, "within_2.7_A": {"pairs_per_nm2": 3.8, "mean_A": 2.54}}, "Mo-Ti": {"shortest_A": 2.78, "within_3.77_A": {"pairs_per_nm2": 16.9, "mean_A": 3.21}}, "Si-N": {"shortest_A": 2.71}, "Si-Ti": {"shortest_A": 2.65, "within_3.25_A": {"pairs_per_nm2": 18.8, "mean_A": 2.9}}}, "work_of_separation_J_m2": 1.18, "work_of_parting_one_layer_within_the_wire_J_m2": 3.23, "found_by": "learned potentials' searches over translations and the number of the wire's formula units, with the lowest forms relaxed in r²SCAN. The orientation and termination were chosen, and the interface was kept sharp."}, "in_the_perfect_crystal": [{"form": "in place of Si", "r²SCAN": {"site_without_the_guest": {"neighbours": "9 Si at a mean 2.88 Å and 5 Mo at a mean 2.60 Å", "Voronoi_volume_A3": 13.4}, "guest_to_neighbours_A": {"Mo": [2.56, 2.67, 2.67, 2.67, 2.67], "Si": [2.65, 2.65, 2.65, 2.65, 2.67, 3.18, 3.18, 3.19, 3.19]}, "guest_Voronoi_volume_A3": 13.9, "largest_move_of_the_host_A": 0.06, "guest_Bader_charge_e": 0.44, "guest_Hirshfeld_moment_muB": 0.85}, "PBEsol": {"guest_Hirshfeld_moment_muB": 0.55}, "RPBE": {"guest_Hirshfeld_moment_muB": 0.68}}], "at_the_interface": [{"form": "in place of Si, 1.2 Å from the plane", "such_places_per_nm2": 1.88, "r²SCAN": {"site_without_the_guest": {"neighbours": "4 Si at a mean 2.59 Å, 4 Mo at a mean 2.66 Å, 1 N at a mean 2.71 Å and 3 Ti at a mean 3.23 Å", "Voronoi_volume_A3": 14.2}, "guest_off_that_site_A": 0.57, "guest_to_neighbours_A": {"N": [2.06], "Si": [2.63, 2.66, 2.66, 3.06], "Mo": [2.67, 2.72, 2.75, 3.15], "Ti": [2.75, 3.01, 3.12, 3.16]}, "guest_Voronoi_volume_A3": 14.5, "largest_move_of_the_host_A": 0.34, "guest_Bader_charge_e": 0.45, "guest_Hirshfeld_moment_muB": 0.0, "segregation_energy_eV": -4.07}, "PBEsol": {"guest_Hirshfeld_moment_muB": 0.0}, "RPBE": {"guest_Hirshfeld_moment_muB": 0.0}}, {"form": "in place of Si, 0.7 Å from the plane", "such_places_per_nm2": 1.88, "r²SCAN": {"site_without_the_guest": {"neighbours": "4 Mo at a mean 2.58 Å, 6 Si at a mean 2.80 Å, 1 N at a mean 2.74 Å and 3 Ti at a mean 3.19 Å", "Voronoi_volume_A3": 13.9}, "guest_off_that_site_A": 0.66, "guest_to_neighbours_A": {"N": [2.05], "Mo": [2.6, 2.69, 2.78, 3.13], "Si": [2.62, 2.62, 2.76, 3.08], "Ti": [2.81, 2.93, 3.03, 3.16]}, "guest_Voronoi_volume_A3": 14.4, "largest_move_of_the_host_A": 0.37, "guest_Bader_charge_e": 0.43, "guest_Hirshfeld_moment_muB": 0.0, "segregation_energy_eV": -4.01}}, {"form": "in place of Si, 0.7 Å from the plane", "such_places_per_nm2": 1.88, "r²SCAN": {"site_without_the_guest": {"neighbours": "6 Si at a mean 2.78 Å, 4 Mo at a mean 2.59 Å, 2 Ti at a mean 3.02 Å and 2 N at a mean 3.12 Å", "Voronoi_volume_A3": 14.0}, "guest_off_that_site_A": 0.73, "guest_to_neighbours_A": {"N": [2.09], "Mo": [2.51, 2.81, 2.83], "Si": [2.58, 2.6, 2.75, 3.01], "Ti": [2.75, 2.82, 3.1, 3.4]}, "guest_Voronoi_volume_A3": 14.3, "largest_move_of_the_host_A": 0.31, "guest_Bader_charge_e": 0.42, "guest_Hirshfeld_moment_muB": 0.0, "segregation_energy_eV": -3.46}}, {"form": "in place of Si, 0.7 Å from the plane (the roomiest site)", "such_places_per_nm2": 1.88, "r²SCAN": {"site_without_the_guest": {"neighbours": "5 Si at a mean 2.73 Å, 4 Mo at a mean 2.64 Å, 2 Ti at a mean 2.93 Å and 3 N at a mean 3.30 Å", "Voronoi_volume_A3": 14.2}, "guest_off_that_site_A": 0.7, "guest_to_neighbours_A": {"N": [2.07], "Si": [2.53, 2.72, 2.78], "Mo": [2.61, 2.66, 2.95, 3.1], "Ti": [2.63, 2.85, 3.05]}, "guest_Voronoi_volume_A3": 14.4, "largest_move_of_the_host_A": 0.33, "guest_Bader_charge_e": 0.39, "guest_Hirshfeld_moment_muB": 0.0, "segregation_energy_eV": -3.2}}, {"form": "in place of Si, 0.5 Å from the plane", "such_places_per_nm2": 1.88, "r²SCAN": {"site_without_the_guest": {"neighbours": "4 Si at a mean 2.62 Å, 4 Mo at a mean 2.61 Å, 2 Ti at a mean 2.79 Å and 2 N at a mean 3.02 Å", "Voronoi_volume_A3": 13.6}, "guest_off_that_site_A": 0.77, "guest_to_neighbours_A": {"N": [2.27, 2.36], "Ti": [2.58, 2.59], "Si": [2.59, 2.68, 2.73, 3.2], "Mo": [2.63, 2.8, 2.94, 3.23]}, "guest_Voronoi_volume_A3": 13.9, "largest_move_of_the_host_A": 0.52, "guest_Bader_charge_e": 0.46, "guest_Hirshfeld_moment_muB": 0.0, "segregation_energy_eV": -2.72}}, {"form": "in place of Si, 3.5 Å from the plane (the tightest site)", "such_places_per_nm2": 1.88, "r²SCAN": {"site_without_the_guest": {"neighbours": "5 Mo at a mean 2.59 Å and 8 Si at a mean 2.81 Å", "Voronoi_volume_A3": 13.2}, "guest_to_neighbours_A": {"Mo": [2.42, 2.6, 2.61, 2.71, 2.73], "Si": [2.65, 2.66, 2.66, 2.72, 2.73, 3.02, 3.19, 3.19]}, "guest_Voronoi_volume_A3": 13.8, "largest_move_of_the_host_A": 0.22, "guest_Bader_charge_e": 0.42, "guest_Hirshfeld_moment_muB": 0.0, "segregation_energy_eV": -0.64}}], "lowest_form": {"segregation_energy_eV": {"r²SCAN": -4.07, "PBEsol": -4.07, "RPBE": -3.87}, "agreement": "The methods agree on the sign. In r²SCAN, PBEsol and RPBE the interface binds the guest. They span 0.20 eV, or 5% of the largest."}, "cohesion": {"method": "The cell is parted between its two materials by 13 Å of vacuum, with a dipole correction, and relaxed. The change in the work of separation is the guest's energy on the faces less that in its lowest form at the interface (Rice and Wang's measure), so a positive one strengthens it and a negative one embrittles it. This is ideal brittle parting, with no plasticity, and it matters only as far as the guest gathers there. r²SCAN relaxed 2 of the potential's forms on the faces. The two materials stay joined at the cell's second interface.", "lab_check": "This sort missed its lab check, of the sign of a guest's effect on adhesion. With the guest in the lowest form that counted on either face, r²SCAN (in some cases r²SCAN+rVV10) had the right sign in 12 of 13 cases where it lowers a measured adhesion, and in 6 of 11 where it raises one (3 of 11 before we found values on oxides' faces unsound, and stopped counting them). With the guest kept on the wire's face those were 9 of 13 and 9 of 11. Most of the measurements are loose, and a bare face can be far more reactive than a real one.", "with_the_guest_on_the_face_of_the_wire": {"form": "in place of Si, in the outermost plane of the face of MoSi2", "r²SCAN": {"site_without_the_guest": {"neighbours": "4 Si at a mean 2.61 Å and 4 Mo at a mean 2.61 Å"}, "guest_to_neighbours_A": {"Si": [2.58, 2.64, 2.65, 2.71], "Mo": [2.62, 2.62, 2.63, 2.69]}, "largest_move_of_the_host_A": 0.15, "guest_Bader_charge_e": 0.38, "guest_Hirshfeld_moment_muB": 0.0, "change_in_work_function_eV": 0.22, "segregation_energy_eV": -2.92}, "PBEsol": {"guest_Hirshfeld_moment_muB": 0.0}, "RPBE": {"guest_Hirshfeld_moment_muB": 0.0}, "change_in_work_of_separation_eV_per_guest": {"r²SCAN": 1.15, "PBEsol": 1.18, "RPBE": 1.06}, "at_this_coverage": {"r²SCAN": {"J_m2": 0.17, "percent_of_the_clean_work": 14.7}}, "agreement": "The methods agree on the sign. In r²SCAN, PBEsol and RPBE it raises the work of separation of the interface. They span 0.12 eV, or 10% of the largest."}, "with_the_guest_on_the_face_of_the_other_material": {"form": "1.8 Å beyond the outermost plane of the face of TiN, with one Si site left empty on the other face", "r²SCAN": {"site_without_the_guest": {"neighbours": "4 Si at a mean 2.61 Å and 4 Mo at a mean 2.61 Å"}, "guest_to_neighbours_A": {"N": [1.91]}, "largest_move_of_the_host_A": 0.13, "guest_Bader_charge_e": -0.12, "guest_Hirshfeld_moment_muB": 1.76, "change_in_work_function_eV": -0.01, "segregation_energy_eV": 1.66}, "PBEsol": {"guest_Hirshfeld_moment_muB": 1.02}, "RPBE": {"guest_Hirshfeld_moment_muB": 1.34}, "change_in_work_of_separation_eV_per_guest": {"r²SCAN": 5.74, "PBEsol": 6.38, "RPBE": 5.66}, "at_this_coverage": {"r²SCAN": {"J_m2": 0.87, "percent_of_the_clean_work": 73.4}}, "agreement": "The methods agree on the sign. In r²SCAN, PBEsol and RPBE it raises the work of this parting, which isn't the easiest. They span 0.72 eV, or 11% of the largest."}}, "structure": {"about": "The lowest form at the interface, relaxed in r²SCAN, in Å, from the guest outwards. The interface is normal to z.", "cell": [[9.035, 0.0, 0.0], [-2.291, 11.755, 0.0], [0.0, 0.0, 22.87]], "atoms": "Mo 0.00 0.00 0.00; N -0.18 0.30 2.03; Si -2.23 1.25 -0.64; Si 0.05 -2.58 -0.64; Si 2.29 1.21 -0.59; Mo -2.18 -1.34 -0.75; Mo 0.05 2.68 -0.46; Ti 1.30 -1.16 2.12; Mo 2.29 -1.37 -0.70; Ti -1.81 -1.17 2.10; Si -1.01 -0.73 -2.80; Ti 1.47 1.82 2.07; Mo 1.21 0.58 -2.86; Ti -1.65 1.83 1.98; N -0.37 -2.63 2.14; Si -1.01 1.87 -2.80; N 2.88 0.32 2.13; Si 1.23 -2.04 -2.85; N -0.02 3.20 1.91; N -3.19 0.33 2.12; Ti -0.20 0.36 4.09; N 2.66 -2.57 2.09; Si 1.19 3.17 -2.82; Mo -3.31 0.56 -2.88; N 1.23 -1.11 4.15; Si -2.21 3.86 -0.67; Si -2.18 -3.89 -0.68; Si -4.48 0.00 -0.59; Si 2.39 3.80 -0.67; Si 3.47 -0.76 -2.83; Mo -1.02 -3.39 -2.87; Ti 1.08 -4.04 1.99; N -1.79 -1.12 4.14; Si 2.38 -3.98 -0.54; N 1.40 1.83 4.10; N -1.61 1.84 4.08; Ti 4.30 -1.18 1.68; N -3.37 -2.62 2.14; Si -3.30 -2.05 -2.88; Si 3.47 1.86 -2.86; N 2.96 3.27 2.07; Ti -1.90 -4.06 1.99; N -3.01 3.31 2.07; Ti -0.39 -2.61 4.17; Ti 2.86 0.36 4.17; Si 0.12 -0.13 -5.10; Mo -4.45 2.55 -0.75; Ti 1.49 4.74 1.67; Ti -3.22 0.34 4.13; Ti -1.36 4.78 1.77; Mo 0.04 -5.27 -0.50; Si 0.04 5.27 -0.57; Ti -0.02 3.33 4.13; Ti -4.64 1.70 1.97; Si 4.58 -2.71 -0.56; Si -3.30 3.16 -2.89; Mo -1.04 4.50 -2.82; Si 1.22 -4.66 -2.81; Ti 2.66 -2.57 4.19; Mo 3.49 -3.39 -2.83; Si -2.16 1.17 -5.10; Mo 0.10 2.50 -5.10; Mo -2.15 -1.44 -5.11; Si 2.34 1.17 -5.09; Mo 2.36 -1.45 -5.10; Si 0.10 -2.75 -5.12; N -0.49 -5.50 1.87; N 1.05 -4.06 4.12; Ti -3.39 -2.59 4.17; N 4.24 -1.12 4.16; Ti 4.03 -4.04 2.01; Ti 3.01 3.33 4.11; Ti -3.05 3.31 4.11; N -1.98 -4.07 4.13; N -0.20 0.40 6.25; Mo 3.46 4.49 -2.87; Si -3.30 -4.68 -2.84; N 2.46 -5.53 2.12; Ti 1.22 -1.08 6.24; N -1.43 4.77 4.10; N -4.62 1.84 4.10; N 1.57 4.77 4.11; Si 1.23 5.78 -2.82; Ti -1.82 -1.08 6.26; Ti 1.39 1.87 6.22; Si -2.14 3.80 -5.12; Ti -1.66 1.85 6.26; Si -4.40 -0.13 -5.11; Si -4.43 5.09 -0.72; Si 2.37 3.79 -5.12; Ti -4.57 4.64 1.93; N -0.38 -2.56 6.31; Si -2.13 -4.04 -5.11; N 2.81 0.38 6.28; Ti -0.56 -5.55 4.11; Si 2.39 -4.05 -5.11; N -3.21 0.39 6.29; N 4.05 -4.06 4.14; N -0.04 3.33 6.25; Mo 4.69 -5.34 -0.55; Mo -4.42 2.49 -5.12; Si 0.09 5.09 -5.11; Si -3.29 5.81 -2.85; N 2.64 -2.56 6.30; Ti 2.45 -5.53 4.10; Mo 0.13 -5.36 -5.10; Si 4.61 -2.76 -5.11; Si -1.01 -0.83 -7.36; Mo 1.25 0.49 -7.35; Ti 1.02 -4.06 6.27; N -3.39 -2.58 6.33; Si -0.99 1.80 -7.36; Ti 4.27 -1.06 6.31; N 2.97 3.33 6.28; N -4.45 4.78 4.11; N -3.04 3.34 6.30; Ti -1.97 -4.06 6.32; Si 1.27 -2.13 -7.37; N 5.42 -5.55 1.90; Ti -4.62 1.84 6.26; Mo -3.26 0.49 -7.35; Ti -1.44 4.81 6.30; Ti 1.57 4.83 6.28; Si 1.24 3.09 -7.37; Si 3.50 -0.83 -7.36; Mo -0.99 -3.45 -7.37; Si -3.25 -2.12 -7.36; Si 3.52 1.80 -7.36; Ti -0.20 0.43 8.35; N -0.57 -5.50 6.32; N 1.20 -1.04 8.30; Si -4.43 5.09 -5.12; Ti 4.04 -4.04 6.28; N -1.81 -1.06 8.28; N 1.39 1.86 8.30; Si -3.27 3.09 -7.37; Mo -1.01 4.42 -7.38; N -1.66 1.87 8.31; N 2.44 -5.50 6.29; Mo 4.64 -5.36 -5.11; Ti -0.32 -2.45 8.40; Ti 5.46 -5.53 4.11; Ti 2.78 0.39 8.35; Si 1.26 -4.74 -7.37; Mo 3.52 -3.45 -7.37; Ti 0.00 3.33 8.35; Ti -4.46 4.80 6.28; Ti 2.58 -2.51 8.35; Ti -3.23 0.41 8.62; N 1.08 -3.97 8.28; Mo 3.50 4.41 -7.37; Si -3.26 -4.75 -7.37; N 4.25 -1.05 8.31; Si 1.25 5.71 -7.37; Ti -3.36 -2.58 8.42; Ti 2.91 3.27 8.40; N -1.91 -3.97 8.50; Ti -3.09 3.39 8.42; Si 0.15 -0.20 -9.62; N -4.64 1.88 8.28; N 1.50 4.79 8.28; N -1.43 4.77 8.51; Si -2.10 1.10 -9.57; Si -3.26 5.72 -7.37; Mo 0.14 2.44 -9.62; Mo -2.11 -1.54 -9.58; Si 2.39 1.10 -9.62; N 5.46 -5.49 6.33; Mo 2.40 -1.54 -9.61; Si 0.13 -2.81 -9.66; Ti -0.42 -5.36 8.56; N 4.01 -3.96 8.51; Si -4.39 -0.20 -9.57; Si -2.10 3.73 -9.67; Ti 2.44 -5.47 8.75; Si 2.41 3.70 -9.66; Si -2.10 -4.10 -9.62; N -4.54 4.79 8.50; Si 2.43 -4.12 -9.67; Mo -4.38 2.44 -9.59; Si 0.11 5.02 -9.68; Mo 0.17 -5.41 -9.64; Si -0.98 -0.86 10.99; Si 4.64 -2.83 -9.66; Si -0.94 1.71 10.98; Si 1.31 -2.16 10.92; Mo 1.29 0.41 11.14; Si 1.28 2.98 10.92; Ti 5.30 -5.57 8.56; Si 3.53 -0.89 10.98; Mo -1.04 -3.51 10.98; Si 3.57 1.68 10.99; Si -3.25 -2.08 11.04; Mo -3.23 0.41 11.23; Si -4.40 5.00 -9.62; Mo -1.01 4.37 10.89; Si -3.20 2.90 11.04; Si 1.22 -4.72 10.96; Mo 3.60 -3.55 10.89; Mo 4.66 -5.44 -9.64; Mo 3.62 4.32 10.98; Si 1.36 5.54 10.96; Si -3.20 -4.84 11.11; Si -3.25 5.66 11.11"}, "run_times": ["relaxations with the learned potential PET-MAD, which propose the guest's sites, 3 runs (81 to 204 atoms): 51 to 599 s each on 16 vCPUs (AMD EPYC).", "r²SCAN relaxation, 13 runs (81 to 204 atoms): 67 to 1,354 s each on 8 vCPUs (AMD EPYC, Intel Xeon).", "r²SCAN single point, with a search for lower electronic states, in the DFT code, 3 runs (81 atoms): 231 to 659 s each on 8 vCPUs (AMD EPYC).", "r²SCAN single point, with a search for lower electronic states, in the DFT code, 2 runs (81 to 204 atoms): 121 to 1,449 s each on 16 vCPUs (AMD EPYC).", "PBEsol stresses of the perfect crystal, for its lattice, in the DFT code (3 atoms): 20 s on 16 vCPUs (AMD EPYC).", "PBEsol single point, with a search for lower electronic states, in the DFT code (81 atoms): 225 s on 16 vCPUs (Intel Xeon).", "PBEsol single point, with a search for lower electronic states, in the DFT code, 3 runs (81 atoms): 78 to 196 s each on 8 vCPUs (AMD EPYC).", "RPBE stresses of the perfect crystal, for its lattice, in the DFT code (3 atoms): 19 s on 16 vCPUs (AMD EPYC).", "RPBE single point, with a search for lower electronic states, in the DFT code (81 atoms): 164 s on 16 vCPUs (Intel Xeon).", "RPBE single point, with a search for lower electronic states, in the DFT code, 3 runs (81 atoms): 99 to 208 s each on 8 vCPUs (AMD EPYC).", "r²SCAN single point, with a search for lower electronic states, in the DFT code, 10 runs (204 atoms): 48 to 110 s each on one H200.", "PBEsol single point, with a search for lower electronic states, in the DFT code, 5 runs (204 atoms): 25 to 54 s each on one H200.", "RPBE single point, with a search for lower electronic states, in the DFT code, 5 runs (204 atoms): 25 to 40 s each on one H200.", "r²SCAN relaxation, 5 runs (204 atoms): 13 to 31 s each on one H200.", "r²SCAN single point, with a search for lower electronic states, in the DFT code, 3 runs (81 to 432 atoms): 16 to 69 s each on one H100.", "rev-vdW-DF2 stresses of the perfect crystal, for its lattice, in the DFT code (3 atoms): 36 s on 16 vCPUs (Intel Xeon).", "rev-vdW-DF2 single point, with a search for lower electronic states, in the DFT code, 2 runs (81 atoms): 112 to 136 s each on 8 vCPUs (AMD EPYC).", "r²SCAN relaxation (432 atoms): 32 s on one H100.", "PBEsol single point, with a search for lower electronic states, in the DFT code, 2 runs (432 atoms): 35 s each on one H100.", "RPBE single point, with a search for lower electronic states, in the DFT code, 2 runs (432 atoms): 29 to 32 s each on one H100.", "rev-vdW-DF2 single point, with a search for lower electronic states, in the DFT code, 2 runs (432 atoms): 34 to 38 s each on one H100."]}